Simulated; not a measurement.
{"formula": "Pt2FeGe", "space_group": "Fmmm", "property": "magnetocrystalline anisotropy and orbital moments", "method": {"name": "r²SCAN with spin–orbit coupling, in the projected form, by second variation, summed by tetrahedra", "program": "dft", "known_error": "On 20 ferromagnetic metals in our tests, given their measured structures and orders, it had the measured easy direction for 16 and the anisotropy constant within a factor of two for 10, but another order can reverse its sign. r²SCAN has no unique form for spins that can tilt. On 60 random magnets with small cells, in the DFT code but with smearing, older PAW data and coarser k-meshes, the spin–orbit part in its multicollinear form, which we trust less, differed from the projected form's by a median of 21%, and had the other sign for 6. In the projected form, second variation came within 10% of self-consistent runs for 56 of the 58 of those that had both."}, "notes": ["With so heavy an element, second variation can be a third off a self-consistent result.", "The anisotropy is for 0 K, and includes the dipolar energy. We haven't tested the orbital moments against measurements.", "An element's sites are numbered as they come in the structure.", "The remaining notes are on the crystal's structure and ground state.", "r²SCAN puts the magnetic metals Cr, Fe and Co too low in energy beside many of their compounds, so one that has been made can seem unstable, most of all where that element is among its competing phases.", "r²SCAN can give a metal moments that are too large, or that the real one lacks, and can choose the wrong order."], "structure": {"cell": {"a": 7.275, "b": 7.724, "c": 8.272}, "sites": [["Pt", "8f", 0.25, 0.25, 0.25], ["Pt", "8h", 0, 0.1956, 0], ["Fe", "8g", 0.3274, 0, 0], ["Ge", "8i", 0, 0, 0.2408]], "relaxed_in": "r²SCAN", "starting_structure": "a calculated one from the Alexandria database"}, "values": {"anisotropy_constant_MJ_per_m3": 5.48, "anisotropy_energy_meV_per_magnetic_atom": 2.0, "easy_axis": "a", "hard_axis": "c", "direction_is_clear_of_the_k_point_error": true, "orbital_moments_μB": {"spins along a": {"Pt2": 0.008, "Fe": 0.018, "Ge": 0.005}, "spins along b": {"Pt2": -0.002, "Fe": 0.06, "Ge": 0.004}}}, "ground_state": {"method": "r²SCAN", "program": "dft", "energy_above_hull_meV_per_atom": 121, "magnetic_order": "antiferromagnetic"}, "notes_on_the_results": {"notes": ["In the calculated order, spins are parallel out to 2.51 Å, and opposed in all of the Fe–Fe pairs at 4.02 Å and in none at 4.29 Å. The real crystal's pattern can be another.", "Spin–orbit coupling is added to the collinear state by second variation. In r²SCAN the spin moments within atomic spheres are Pt2 ±0.03, Fe ±3.00, Ge ±0.04 μB.", "The easiest direction is a. Spins along b cost 1.99 meV per magnetic atom more, and along c, the hardest, 2.33. The barrier between the first two is K = 5.48 MJ/m³, to within about 0.18 from the k-points and how they are summed.", "In meV per magnetic atom, the energy along b less that along a is made of +1.98 from spin–orbit coupling in second variation with smearing, −0.07 from removing the smearing and +0.07 from the dipolar fields between the atoms (without a sample's shape). Half the change in each element's spin–orbit energy is Pt +2.44, Fe −0.63, Ge −0.07. That splits what two elements cause together equally between them, and would add up to the first part if second order were exact.", "Orbital moments are means over a site's atoms, projected on orthogonalised (Löwdin) atomic orbitals, in second variation, and positive where parallel to the atom's spin.", "The dipolar part is summed over the spin density of the run without spin–orbit coupling. It leaves out each atom's field on itself, taking an atom to be all the points that lie nearest to it.", "In its projected form, r²SCAN sees the spin density only along the direction that is being tested, so a tilt of the spins away from that direction has no exchange field.", "The finest k-mesh has 1,960 points. The directions' energies are summed on it by tetrahedra, which have no smearing but converge more slowly with the k-mesh. The density, the spin and orbital moments and the elements' shares have a Gaussian smearing of 0.1 eV. The PAW data and the cutoff, of 627 eV, are the defaults of the DFT code."]}, "run_times": {"this_property": ["r²SCAN single point (16 atoms, 245 k-points, spin-polarised): 43 s on 8 vCPUs (Intel Xeon).", "NumPy and SciPy, dipolar sum over the spin density: 8 s on 8 vCPUs (Intel Xeon).", "r²SCAN single point with force-theorem magnetic anisotropy, continued from the converged state (16 atoms, 245 k-points, 1,960-point k-mesh for the non-self-consistent bands, spin-polarised): 7.2 min on 8 vCPUs (Intel Xeon).", "Together these used 65 vCPU-minutes."]}}